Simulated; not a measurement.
{"material": "amorphous SiO₂/largely crystalline HfO₂ with an oxide layer of 75% Sn and 25% Li", "family": "dipole layers between amorphous silica and largely crystalline hafnia", "design": {"dopant": "Sn", "codopant": "Li", "share": 25}, "added_cations_1e14_per_cm2": {"Li": 1.81, "Sn": 5.44}, "method": "Learned potentials made this structure. NEP89 quenched the two films, and PET-MAD relaxed them, and then, with every mass set to 25 u, melted the middle of the stack at 5000 K, held it at 3200 K for 4.5 ps, cooled it to 1400 K in 9 ps and then to 100 K, and relaxed it. r²SCAN at 500 eV (PAW, Γ point, dipole correction) then relaxed it for up to 12 steps, towards 0.12 eV/Å. Atoms tagged 0 stayed where the potentials put them, and those tagged 2 moved as one body. The undoped stacks' and crystalline oxides' values were calculated beforehand in the DFT code, with the same PAW files. A threshold shift is the vacuum step of a blank, which is the same stack with a layer of HfO₂, less this stack's.", "check_against_measurements": "This method missed its check: for six elements, differences between mean shifts were 0.32 V off, where 0.25 was allowed and predicting no change gives 0.44. That supports a large change's direction, and not its size. The other quantities are unchecked. No measured shift was compared for Li. No measured shift was compared for Sn.", "limits": "There is no silicon channel, gate metal or fixed charge, and the layer was put at the interface by hand. The potentials have no explicit long-range electrostatics. PET-MAD's energies favour large dipoles more than r²SCAN's do, so it probably exaggerates differences between layers. The slab's free faces can set its gap. The melt's height is fixed by an assumed volume for each oxide, which the added thickness mostly repeats.", "note": "This is one small glass. Its step scatters from glass to glass by 0.6 to 1.2 V, depending on the layer, so only the mean of many is a prediction. A state's shares are as the DFT code divides it among the atoms, and another division would give other shares.", "zero_of_the_shifts": "The blank only adds HfO₂ to HfO₂, which should shift nothing, yet its vacuum step lies 0.26 ± 0.05 V from that of the stack with no layer, for an unknown cause. So the zero of these shifts is unsure by about that much, and those from the blank were mostly more negative than the measured ones.", "threshold_shift_of_all_cells_V": {"mean": -0.307, "standard_error": 0.076, "cells": 122, "mean_from_the_stack_with_no_layer": -0.059}, "r2SCAN": {"vacuum_step_hafnia_less_silica_eV": 0.54, "slab_gap_eV": 1.739, "highest_filled_state_shares": {"O": 0.96, "Si": 0.0, "Hf": 0.04, "Sn": 0.0, "Li": 0.0}, "lowest_empty_state_shares": {"O": 0.58, "Si": 0.02, "Hf": 0.03, "Sn": 0.36, "Li": 0.01}, "threshold_shift_V": -1.087, "largest_force_left_eV_per_angstrom": 0.087, "dopants": {"Li": {"effective_coordination_number": 2.92, "oxygen_bond_angstrom": 1.973, "share_of_its_oxygens_on_Si": 0.33, "share_of_its_oxygens_on_Hf": 0.5}, "Sn": {"effective_coordination_number": 5.01, "oxygen_bond_angstrom": 2.034, "share_of_its_oxygens_on_Si": 0.38, "share_of_its_oxygens_on_Hf": 0.54}}, "Si_O_Si_bridges": 43, "oxygens_on_one_Si": 10, "O_O_bonds": 0}, "structure_from_the_learned_potentials": {"cell_angstrom": [10.5, 10.5, 29.0], "elements": "O O Si Si O O O O O Si O O O Si Si Si O O Si O Si O O Si O Si O Si O O O O O O O Si Si O Si O Si Si Si O O O Si Si O Si O O O O Si O O Si O O O O O O Si O O O O O Si O Hf O O O O Hf Hf Hf O O O O O Hf O Hf O Hf O O O O Hf Hf O O Hf O O O Hf Hf Hf O O O O Hf O O Hf O O Hf Hf O O O O O O O O Hf O Hf O O O O Hf O O O Hf Hf O Hf O O Hf O O O Sn Li Sn Li O O O Sn O Sn O Sn O Sn O O O O O", "tags": "010111000101001111101011001110110110000000100001010000011011101101010011221212221111212121112222121211121222112221121122122111121112122122211212111111111111111111111", "positions_angstrom": [[4.548, 9.423, 6.31], [9.678, 3.627, 9.422], [1.286, 8.733, 8.919], [1.513, 1.824, 9.949], [3.579, 0.932, 17.044], [2.939, 2.264, 12.686], [8.358, 1.677, 8.48], [8.595, 7.397, 7.773], [8.01, 4.345, 7.585], [4.536, 6.751, 10.322], [7.079, 8.586, 5.82], [0.498, 1.222, 11.042], [4.397, 6.359, 8.697], [4.321, 5.8, 7.2], [5.623, 9.179, 12.085], [3.375, 0.709, 12.889], [8.88, 8.58, 10.094], [3.021, 7.167, 13.317], [8.926, 4.467, 10.593], [0.946, 1.65, 8.462], [9.361, 7.292, 9.209], [2.76, 8.645, 8.231], [5.87, 1.314, 9.742], [3.154, 0.056, 15.785], [8.089, 6.135, 5.594], [7.242, 4.876, 6.241], [7.155, 9.806, 11.702], [4.317, 1.884, 9.803], [2.982, 1.046, 10.274], [6.336, 0.711, 5.338], [5.169, 8.219, 10.827], [2.938, 6.818, 10.691], [6.229, 2.314, 7.377], [8.355, 7.685, 12.6], [6.423, 2.327, 13.083], [0.662, 1.818, 6.851], [0.393, 9.435, 6.244], [3.767, 2.085, 8.312], [6.037, 2.273, 5.78], [2.039, 2.406, 6.275], [8.977, 3.139, 8.049], [6.831, 1.205, 8.378], [0.806, 10.243, 11.64], [0.237, 0.528, 5.945], [6.647, 10.227, 7.757], [4.456, 2.57, 5.639], [3.451, 2.866, 6.894], [8.583, 8.946, 11.644], [1.895, 8.942, 5.802], [2.909, 3.49, 11.632], [9.952, 2.892, 6.766], [6.951, 3.549, 5.268], [3.434, 4.455, 7.177], [9.718, 8.455, 5.651], [8.378, 7.651, 6.186], [4.374, 3.191, 10.829], [1.842, 3.35, 10.41], [3.227, 8.516, 6.657], [9.871, 9.774, 12.216], [0.668, 6.869, 12.134], [2.034, 10.306, 12.72], [3.613, 6.975, 6.33], [5.689, 8.583, 13.564], [5.333, 5.683, 11.217], [6.135, 9.835, 6.26], [8.826, 6.001, 10.03], [0.512, 7.299, 9.096], [9.757, 4.495, 11.978], [0.296, 9.447, 7.857], [5.799, 5.492, 6.634], [2.212, 6.491, 12.09], [1.334, 9.388, 10.375], [1.44, 0.123, 22.202], [5.275, 8.878, 21.723], [6.548, 0.096, 15.698], [0.072, 0.127, 23.675], [1.29, 6.797, 19.842], [9.277, 1.873, 23.302], [1.439, 7.123, 22.201], [9.277, 8.872, 23.305], [0.837, 5.128, 17.866], [6.706, 5.394, 17.653], [7.613, 5.25, 13.646], [0.808, 1.757, 17.863], [5.32, 7.126, 23.681], [3.738, 5.891, 14.591], [8.132, 0.123, 23.73], [7.425, 7.158, 18.363], [2.552, 1.873, 21.918], [10.431, 5.198, 19.674], [8.968, 6.441, 19.232], [6.484, 0.034, 19.928], [0.072, 7.126, 23.676], [8.132, 3.624, 23.729], [4.024, 8.872, 23.306], [6.688, 7.124, 22.207], [8.688, 1.684, 17.106], [0.024, 5.379, 21.718], [10.256, 1.885, 19.655], [7.8, 1.874, 21.919], [6.364, 1.762, 17.939], [9.189, 3.57, 19.126], [7.548, 3.463, 17.961], [1.439, 3.624, 22.201], [4.99, 8.9, 19.583], [8.131, 7.122, 23.732], [5.32, 0.125, 23.68], [7.801, 5.374, 21.918], [8.992, 0.386, 19.494], [5.361, 1.907, 19.68], [7.802, 8.873, 21.919], [5.32, 3.625, 23.681], [4.024, 5.373, 23.307], [2.554, 4.86, 12.41], [1.074, 3.509, 20.15], [4.025, 1.872, 23.308], [0.272, 4.801, 16.002], [6.418, 7.43, 20.014], [0.025, 8.878, 21.718], [5.274, 5.378, 21.724], [6.131, 8.923, 17.762], [0.072, 3.625, 23.674], [2.879, 3.624, 23.729], [4.862, 4.451, 13.843], [3.98, 0.144, 19.652], [7.622, 0.108, 18.091], [8.735, 8.806, 17.868], [6.689, 0.122, 22.208], [3.982, 0.832, 14.465], [6.639, 3.441, 19.898], [7.655, 7.458, 15.96], [2.88, 0.123, 23.73], [2.078, 6.857, 17.994], [0.024, 1.878, 21.716], [2.553, 8.874, 21.915], [1.238, 0.399, 20.052], [9.276, 5.373, 23.303], [6.688, 3.624, 22.207], [5.273, 1.879, 21.723], [2.602, 1.291, 18.766], [0.834, 8.04, 17.104], [2.879, 7.123, 23.728], [9.64, 8.304, 16.138], [2.552, 5.374, 21.917], [9.542, 10.092, 15.478], [0.384, 3.013, 15.253], [10.462, 1.266, 16.098], [6.869, 1.28, 11.579], [7.065, 5.442, 15.604], [10.082, 9.287, 19.88], [3.8, 9.07, 15.788], [6.461, 3.444, 15.942], [7.466, 3.802, 10.898], [6.225, 4.311, 12.386], [3.7, 2.806, 19.19], [9.497, 6.157, 13.001], [5.293, 6.645, 15.557], [5.774, 8.676, 15.61], [2.344, 5.67, 15.969], [5.979, 1.823, 14.944], [4.66, 0.054, 12.098], [3.693, 7.746, 18.646], [10.132, 6.459, 14.879], [8.811, 4.641, 16.454], [1.596, 0.2, 15.495]]}, "structure_after_r2SCAN": {"cell_angstrom": [10.5, 10.5, 29.0], "elements": "O O Si Si O O O O O Si O O O Si Si Si O O Si O Si O O Si O Si O Si O O O O O O O Si Si O Si O Si Si Si O O O Si Si O Si O O O O Si O O Si O O O O O O Si O O O O O Si O Hf O O O O Hf Hf Hf O O O O O Hf O Hf O Hf O O O O Hf Hf O O Hf O O O Hf Hf Hf O O O O Hf O O Hf O O Hf Hf O O O O O O O O Hf O Hf O O O O Hf O O O Hf Hf O Hf O O Hf O O O Sn Li Sn Li O O O Sn O Sn O Sn O Sn O O O O O", "tags": "010111000101001111101011001110110110000000100001010000011011101101010011221212221111212121112222121211121222112221121122122111121112122122211212111111111111111111111", "positions_angstrom": [[4.548, 9.423, 6.31], [9.718, 3.62, 9.389], [1.286, 8.733, 8.919], [1.521, 1.812, 9.948], [3.456, 0.688, 16.98], [2.904, 2.191, 12.667], [8.358, 1.677, 8.48], [8.595, 7.397, 7.773], [8.01, 4.345, 7.585], [4.506, 6.715, 10.309], [7.079, 8.586, 5.82], [0.486, 1.217, 11.022], [4.397, 6.359, 8.697], [4.321, 5.8, 7.2], [5.574, 9.113, 12.006], [3.346, 0.637, 12.867], [8.857, 8.548, 10.09], [2.905, 7.128, 13.257], [8.907, 4.416, 10.547], [0.946, 1.65, 8.462], [9.363, 7.273, 9.213], [2.76, 8.645, 8.231], [5.863, 1.295, 9.732], [3.096, -0.158, 15.692], [8.089, 6.135, 5.594], [7.242, 4.876, 6.241], [7.11, 9.748, 11.655], [4.31, 1.858, 9.802], [2.978, 1.01, 10.243], [6.336, 0.711, 5.338], [5.116, 8.202, 10.724], [2.902, 6.748, 10.652], [6.229, 2.314, 7.377], [8.331, 7.664, 12.599], [6.427, 2.181, 13.002], [0.662, 1.818, 6.851], [0.393, 9.435, 6.244], [3.767, 2.085, 8.312], [6.037, 2.273, 5.78], [2.039, 2.406, 6.275], [8.977, 3.139, 8.049], [6.831, 1.205, 8.378], [0.764, 10.235, 11.625], [0.237, 0.528, 5.945], [6.647, 10.227, 7.757], [4.456, 2.57, 5.639], [3.451, 2.866, 6.894], [8.548, 8.917, 11.637], [1.895, 8.942, 5.802], [2.911, 3.454, 11.668], [9.952, 2.892, 6.766], [6.951, 3.549, 5.268], [3.434, 4.455, 7.177], [9.718, 8.455, 5.651], [8.378, 7.651, 6.186], [4.383, 3.15, 10.85], [1.88, 3.325, 10.403], [3.227, 8.516, 6.657], [9.818, 9.784, 12.178], [0.56, 6.808, 12.006], [2.001, 10.255, 12.676], [3.613, 6.975, 6.33], [5.628, 8.409, 13.423], [5.333, 5.656, 11.171], [6.135, 9.835, 6.26], [8.828, 5.97, 10.02], [0.512, 7.299, 9.096], [9.711, 4.396, 11.94], [0.296, 9.447, 7.857], [5.799, 5.492, 6.634], [2.109, 6.465, 12.024], [1.309, 9.384, 10.365], [1.353, -0.205, 21.974], [5.188, 8.549, 21.495], [6.567, -0.182, 15.491], [-0.016, -0.202, 23.447], [1.233, 6.48, 19.629], [9.19, 1.544, 23.074], [1.352, 6.795, 21.973], [9.19, 8.543, 23.077], [0.791, 4.821, 17.64], [6.646, 5.144, 17.476], [7.514, 5.149, 13.481], [0.708, 1.456, 17.685], [5.233, 6.798, 23.453], [3.635, 5.708, 14.386], [8.045, -0.206, 23.503], [7.393, 6.891, 18.188], [2.465, 1.545, 21.69], [10.392, 4.868, 19.451], [8.939, 6.118, 18.975], [6.395, -0.274, 19.663], [-0.015, 6.798, 23.448], [8.044, 3.295, 23.501], [3.937, 8.543, 23.078], [6.601, 6.795, 21.979], [8.59, 1.435, 16.838], [-0.063, 5.05, 21.49], [10.124, 1.578, 19.46], [7.713, 1.545, 21.691], [6.258, 1.495, 17.655], [9.12, 3.28, 18.907], [7.463, 3.203, 17.766], [1.352, 3.295, 21.974], [4.902, 8.633, 19.384], [8.044, 6.794, 23.504], [5.233, -0.203, 23.452], [7.714, 5.046, 21.69], [8.875, 0.101, 19.236], [5.296, 1.595, 19.449], [7.715, 8.544, 21.691], [5.233, 3.297, 23.453], [3.937, 5.044, 23.079], [2.446, 4.828, 12.401], [1.033, 3.148, 19.891], [3.938, 1.544, 23.08], [0.225, 4.527, 15.792], [6.347, 7.148, 19.789], [-0.062, 8.549, 21.491], [5.187, 5.05, 21.496], [6.057, 8.66, 17.536], [-0.016, 3.296, 23.446], [2.792, 3.296, 23.501], [4.706, 4.243, 13.583], [3.868, -0.131, 19.483], [7.529, -0.171, 17.829], [8.676, 8.538, 17.672], [6.602, -0.206, 21.98], [3.956, 0.712, 14.427], [6.588, 3.117, 19.665], [7.603, 7.221, 15.754], [2.793, -0.206, 23.502], [2.02, 6.576, 17.804], [-0.063, 1.55, 21.488], [2.466, 8.545, 21.687], [1.1, 0.057, 19.837], [9.189, 5.045, 23.076], [6.601, 3.295, 21.979], [5.186, 1.55, 21.495], [2.485, 1.096, 18.694], [0.796, 7.795, 16.94], [2.792, 6.794, 23.5], [9.612, 8.061, 15.968], [2.465, 5.045, 21.689], [9.509, 9.833, 15.283], [0.328, 2.738, 15.05], [10.409, 1.01, 15.917], [6.884, 1.17, 11.543], [7.007, 5.233, 15.45], [10.109, 9.056, 19.642], [3.771, 8.879, 15.62], [6.344, 3.269, 15.753], [7.443, 3.738, 10.762], [6.166, 4.155, 12.258], [3.678, 2.571, 19.035], [9.403, 6.075, 12.905], [5.224, 6.396, 15.354], [5.723, 8.423, 15.453], [2.256, 5.42, 15.73], [5.994, 1.578, 14.85], [4.624, -0.01, 12.053], [3.638, 7.47, 18.412], [10.108, 6.257, 14.74], [8.751, 4.404, 16.215], [1.555, -0.033, 15.326]]}, "run_times": ["melt and quench of 2 cells with the learned potential PET-MAD, 64 runs (165 atoms): 2,043 to 7,352 s each on 4 vCPUs (AMD EPYC, Intel Xeon).", "r²SCAN relaxation, 126 runs (165 atoms): 115 to 735 s each on 16 vCPUs (AMD EPYC, Intel Xeon).", "HSE06 single point, 3 runs (165 atoms): 440 to 572 s each on 16 vCPUs (AMD EPYC)."]}